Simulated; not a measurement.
{"formula": "MnNb3S6", "space_group": "P6_322", "property": "surface energy and work function", "of": {"face": "(1 0 -1 1)", "terminations": ["S, with Nb at 0.57 Å, S at 0.78 Å, S at 1.15 Å, Nb at 1.35 Å, S at 1.54 Å, S at 1.94 Å, Nb at 2.13 Å, S at 2.33 Å and Mn at 2.52 Å beneath it as cut", "S, with Nb at 0.56 Å, S at 0.76 Å, S at 1.15 Å, Nb at 1.34 Å, S at 1.54 Å and Mn at 1.74 Å beneath it as cut"]}, "method": {"name": "r²SCAN on a slab", "program": "dft", "known_error": "In our r²SCAN tests on four faces of Fe and Ni, work functions were 0.25 to 1.0 eV too low, and Fe's mean surface energy matched measurement; other magnets' are untested."}, "notes": ["The slab was started in the crystal's magnetic order, and no other was tried at the face.", "The surface stress is rough: in our test on one face of a metal, it went from 0.8 to 1.9 N/m with the mesh and the thickness.", "The moments are sizes, for each element's outermost atoms, however deep those lie. Each is within a sphere whose radius is about 0.4 of its atom's shortest bond, so a change in that bond at the face changes the value by that alone.", "The cut isn't flat, but goes round some atoms.", "The slab's two sides differ, so its energy and stress are their means, and any pair of numbers is in the order of the terminations.", "The slab is bare and stoichiometric. A learned potential (PET-OMat) chose its cut and starting positions, from which r²SCAN relaxed it, with its middle held. A reconstruction may have been missed, and no other thickness was tried.", "The remaining notes are on the crystal's structure and ground state.", "Without a U, r²SCAN can turn an insulating sulfide or selenide with moments into a metal, as r²SCAN did GaV₄S₈ in our tests, though most such metals had no gap in HSE06 either.", "r²SCAN can give a metal moments that are too large, or that the real one lacks, and can choose the wrong order."], "values": {"mean_surface_energy_J_per_m2": 1.34, "work_function_eV": [4.57, 4.43], "mean_tensile_surface_stress_averaged_over_directions_N_per_m": 0.2, "outer_atoms_move_out_from_slab_middle_A": [{"S": 0.04}, {"S": 0.07}], "moment_within_spheres_of_topmost_atoms_μB": [{"Mn": 4.03}, {"Mn": 4.04}], "their_moment_within_spheres_in_the_crystal_μB": [{"Mn": 4.13}, {"Mn": 4.13}]}, "structure": {"cell": {"a": 5.822, "c": 12.567}, "sites": [["Mn", "2c", "1/3", "2/3", 0.25], ["Nb", "2a", 0, 0, 0], ["Nb", "4f", "1/3", "2/3", 0.5014], ["S", "12i", 0.0015, 0.3325, 0.6239]], "relaxed_in": "r²SCAN", "starting_structure": "a calculated one from the Materials Project", "slab": {"atoms": 60, "thickness_A": 14.0, "surface_cell": {"a": 5.82, "b": 13.85, "gamma": 77.9}}}, "ground_state": {"method": "r²SCAN", "program": "dft", "energy_above_hull_meV_per_atom": 0, "magnetic_order": "ferromagnetic"}, "notes_on_the_results": {"notes": ["The cut breaks 10.1 Nb–Nb (3.36 Å), 10.1 Nb–S (2.48 to 2.51 Å) and 3.8 Mn–S (2.51 Å) bonds per nm², for the two new faces together.", "Another cut of this face gives 1.28 J/m², as the mean of its two sides."]}, "run_times": {"this_property": ["The learned potential PET-OMat, first guess at the structure, which DFT may not use (20 atoms): 9 s on 4 vCPUs (AMD EPYC).", "The learned potential PET-OMat, screening and relaxations of candidate slabs, 4 runs: from 35 s (at most 96 atoms, 1 face) to 3.7 min (at most 96 atoms, 8 faces) on 16 vCPUs (AMD EPYC), summing to 8.3 min.", "r²SCAN relaxation in a fixed cell, 6 runs (spin-polarised, cell with vacuum): from 35 s (20 atoms, 49 k-points, 4 steps) to 15 min (60 atoms, 21 k-points, 13 steps) on 16 vCPUs (AMD EPYC), summing to 32 min.", "r²SCAN single point, 10 runs (spin-polarised): from 39 s (20 atoms, 600 k-points) to 5.6 min (60 atoms, 40 k-points, cell with vacuum) on 16 vCPUs (AMD EPYC), summing to 34 min.", "Together these used 20 vCPU-hours.", "These runs were for 6 cuts of its faces together."]}}